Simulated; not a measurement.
{"formula": "BP", "space_group": "F-43m", "property": "the elastic constants, and the bulk, shear and Young's moduli", "method": {"name": "small strains, starting from the crystal as relaxed in SCAN", "program": "VASP 6.6.1", "run_in": "SCAN", "as_run": ["VASP strained the relaxed crystal, in SCAN."], "in_general": "The cell is strained slightly along each independent direction, its atoms are relaxed, and the elastic constants are read from the stresses, in the ground state's own method and magnetic order. The moduli are Hill's means for a dense polycrystal at 0 K. They say how a perfect crystal gives at first, and nothing of when it yields or breaks. Our DFT code, VASP or ABINIT gives the forces and stresses, and our own scripts fit the constants to them. Outside our DFT code they also relax the atoms, and they correct VASP's stress for its cutoff."}, "notes": ["VASP strained the relaxed crystal, in SCAN."], "structure": {"cell": {"a": 4.525}, "sites": [["B", "4a", 0, 0, 0], ["P", "4c", 0.25, 0.25, 0.25]], "relaxed_in": "SCAN", "starting_structure": "a measured one from the Crystallography Open Database"}, "values": {"bulk_modulus_in_GPa": 175, "shear_modulus_in_GPa": 178, "Young's_modulus_in_GPa": 399}, "notes_on_the_results": {"notes": ["Elastic constants in GPa (atoms relaxed under strains of about 1%): C₁₁ = 371, C₁₂ = 77.4, C₄₄ = 203.", "A polycrystal, by Hill's mean: bulk modulus 175 GPa, shear modulus 178 GPa, Young's modulus 399 GPa, Poisson's ratio 0.12."]}, "run_times": {"this_calculation": ["The learned potential PET-OMat, finite-difference Hessian to precondition DFT's relaxation, 2 runs (2 atoms): 8 s each on 4 vCPUs (AMD EPYC).", "VASP, SCAN relaxation in a fixed cell for the elastic constants, 2 runs (2 atoms, 9×9×9 k-mesh, 3 steps): 27 s each on 4 vCPUs (AMD EPYC).", "Together these used 4.7 vCPU-minutes."]}}